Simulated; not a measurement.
{"formula": "AgZn", "space_group": "Cmmm", "property": "plasma frequency and Fermi velocity", "method": {"name": "r²SCAN", "program": "The DFT code and BoltzTraP2 26.3.1", "known_error": "In our tests on 28 metals, its plasma frequencies missed the measured ones by 13% in the median and were mostly too high, most of all in the magnets Fe and FeSn, at 1.7 and 2.6 times the measured."}, "notes": ["BoltzTraP2 interpolated the bands from 1332 irreducible k-points. The sums over the Fermi surface are at 300 K, without spin–orbit coupling. The plasma frequency is Drude's, unscreened. All electrons are taken to have one mean free path λ, which isn't calculated. Correlations that make electrons heavier are left out."], "values": {"plasma_frequency_eV": 9.07, "rms_fermi_velocity_1e5_m_per_s": 14.3, "resistivity_times_mean_free_path_1e-16_ohm_m2": 8.73, "lowest_plasma_frequency_eV": 8.92, "highest_plasma_frequency_eV": 9.22, "resistivity_times_mean_free_path_along_best_axis_1e-16_ohm_m2": 8.56, "resistivity_times_mean_free_path_along_worst_axis_1e-16_ohm_m2": 8.99}, "structure": {"cell": {"a": 6.077, "b": 6.902, "c": 2.959}, "sites": [["Ag", "4i", 0, 0.2219, 0], ["Zn", "4h", 0.2806, 0, 0.5]], "relaxed_in": "r²SCAN", "starting_structure": "a calculated one from the Alexandria database"}, "ground_state": {"method": "r²SCAN", "program": "dft", "energy_above_hull_meV_per_atom": 15, "magnetic_order": "none"}, "notes_on_the_results": {"notes": ["The plasma frequency is 9.22 eV along a, 9.05 along c and 8.92 along b, with a root mean square of 9.07. On their own k-mesh, these sums have 0.24 states per eV and atom at the Fermi level.", "The resistivity times λ is 8.56 × 10⁻¹⁶ Ω m² along a, 8.67 along c and 8.99 along b, with a harmonic mean of 8.73.", "The remaining notes are on the crystal's structure and ground state.", "Another structure of this formula, one from the Materials Project in space group Pm, lies 6 meV per atom below the crystal."]}, "run_times": {"this_property": ["r²SCAN single point with band energies, 4 runs (4 atoms, 686 k-points): from 17 s (bands at 320 k-points) to 23 s (bands at 510 k-points) on 4 vCPUs, summing to 82 s.", "r²SCAN single point with band energies (4 atoms, 686 k-points, bands at 1,332 k-points): 10 s on 16 vCPUs (AMD EPYC).", "BoltzTraP2, band interpolation and Boltzmann transport, 3 runs (4 atoms, 3 bands): from 7 s (204 irreducible k-points) to 13 s (1,332 irreducible k-points) on 4 vCPUs (AMD EPYC), summing to 27 s.", "Together these used 9.9 vCPU-minutes."]}}